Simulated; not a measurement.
{"material": "Fm-3m GdSb(100) on Fm-3m HfN(100)", "family": "joints between two conductors", "design": {"substrate": "HfN", "film": "GdSb", "fit": 1}, "method": "One abrupt interface between two stoichiometric slabs in vacuum, at 0 K, with the film strained to the substrate. Indices are on the axes of each space group's standard setting. Each crystal was relaxed beforehand in r²SCAN+rVV10 in VASP. The learned potential PET-MAD ranked its faces and endings, and with D3 chose the arrangement, and but for magnetic metals and some other magnets set the film's thinning and inner displacements and each slab's far face, which DFT holds as they are. r²SCAN+rVV10 in our DFT code (PAW, 480 eV, dipole correction) relaxed up to 6 Å on each side of the interface, and the same atoms of each slab alone, for up to three pairs of endings. The values are those of the pair with the highest work of separation less the cost of its two cuts, which is the potential's less what the bare slabs gain in DFT.", "check_against_measurements": {"summary": "The works were compared with published values for 30 pairs. The 6 pairs of solid elements, whose values rest on estimated surface energies, were 0.27 J/m² off (root mean square), but the 24 of a metal on a carbide, nitride or boride, mostly measured as liquid drops and then raised by 28% (the median by which the solid metals' calculated surface energies exceed their liquids' measured surface tensions), were 1.3 J/m² too high on average, and their differences hardly beat predicting none (1.15 against 1.26 J/m²). The work functions of 41 faces, nearly all of elements, were 0.31 eV off, and 0.11 eV too low on average. Works between other compounds, and the distance, are unchecked. About a fifth of the library was added after this comparison: most of its magnets, ordered alloys and semimetals, every crystal of over 24 atoms, and those with Pr, Nd or a noble gas.", "properties": {"work of separation": {"bar": "missed, with an error in a change of 1.18 J/m², against a bar of 0.45 and 1.44 for predicting no change", "least_change_taken_as_resolved": "1.45 J/m²"}, "contact potential": {"bar": "missed, with an error in a change of 0.41 eV, against a bar of 0.30 and 0.82 for predicting no change", "least_change_taken_as_resolved": "0.45 eV"}}}, "known_limit": "Where our DFT code holds a lanthanide's 4f shell in the core, it uses pslibrary's PAW files with an added f projector. That projector was set by agreement with VASP, so a repeat in VASP isn't wholly independent.", "warnings": ["The 4f electrons of Gd are held in the core, as for a trivalent atom, by pslibrary's PAW files with an added f projector that was set by agreement with VASP.", "Nothing tests how far the two crystals would react in time, or whether this interface could be grown. Other faces, endings or oxygen contents can give very different values."], "caution": "Some of these results are doubtful; see the notes after them.", "substrate": {"formula": "HfN", "space_group": "Fm-3m", "lattice_lengths_A": [4.514, 4.514, 4.514], "face": "(100)", "cells_in_the_ending": 1, "outer_planes_before_relaxing": "HfN, HfN at 2.3 Å", "on_the_relaxed_bare_face": "each element's outermost atom lies at a depth of 0.0 Å for N and 0.2 Å for Hf", "bare_work_function_eV": 2.17}, "film": {"formula": "GdSb", "space_group": "Fm-3m", "lattice_lengths_A": [6.228, 6.228, 6.228], "face": "(100)", "cells_in_the_ending": 1, "outer_planes_before_relaxing": "GdSb, GdSb at 3.1 Å", "on_the_relaxed_bare_face": "each element's outermost atom lies at a depth of 0.0 Å for Sb and 0.2 Å for Gd", "note": "The lattice lengths are the unstrained crystal's, and the bare levels the strained film's.", "bare_work_function_eV": 4.1}, "fit": "1 cell of GdSb(100) on 2 of HfN(100), with [01-1] along [001], in 20.4 Å² and 32 atoms; the film is strained by +2.5% and +2.5% in the plane and −0.6% along its normal", "values": {"work_of_separation_J_per_m2": 1.57, "shortest_distance_across_A": 2.67, "contact_potential_eV": 1.93}, "standard_errors": {}, "definitions": {"work_of_separation_J_per_m2": "The energy to part the interface into two relaxed slabs, with the film still strained.", "shortest_distance_across_A": "The shortest distance between an atom of the substrate and one of the film.", "contact_potential_eV": "The film's work function less the substrate's, on the bare faces that join."}, "search": ["the learned potential PET-MAD, with D3's dispersion, relaxed 32 placings, and has a work of separation of 1.33 J/m² for this one", "HfN ends, before relaxing and in one cell of its face, in HfN, HfN at 2.3 Å", "GdSb ends, before relaxing and in one cell of its face, in GdSb, GdSb at 3.1 Å", "the potential has no spin, and was given Y in place of Gd"], "other_endings": [], "bonding": "shortest distance across 2.67 Å (Gd–N, the film's atom first); contacts within 1.17 times their covalent radii and 0.7 Å of both atoms' shortest: Gd–N 4.9 per nm² at 2.67 Å, Sb–Hf 19.6 per nm² at 3.39–3.41 Å", "structure": {"cell_A": [[3.192, 3.192, 0.0], [-3.192, 3.192, 0.0], [0.0, 0.0, 38.4]], "symbols": "Hf N Hf N Hf N Hf N Hf N Hf N Hf N Hf N Hf N Hf N Hf N Hf N Gd Sb Gd Sb Gd Sb Gd Sb", "substrate_atoms": 24, "positions_from_the_learned_potential_A": [[-1.59, 4.79, 7.74], [-3.19, 3.19, 7.54], [-3.19, 3.19, 9.9], [-1.59, 4.79, 9.88], [1.6, 1.6, 12.15], [0.0, 0.0, 12.15], [-0.0, 0.0, 14.42], [1.6, 1.6, 14.42], [1.59, 1.6, 16.71], [-0.0, 0.0, 16.74], [-0.0, 0.01, 19.01], [1.59, 1.61, 19.06], [-1.59, 1.6, 7.74], [0.01, 3.19, 7.54], [0.0, 3.19, 9.9], [-1.59, 1.6, 9.88], [-1.6, 1.6, 12.15], [0.0, 3.19, 12.15], [-0.0, 3.2, 14.41], [-1.6, 1.6, 14.36], [1.59, 4.79, 16.6], [-0.0, 3.2, 16.74], [-0.0, 3.2, 19.0], [-1.59, 1.6, 18.68], [-1.68, 1.68, 30.64], [1.51, 1.68, 30.86], [1.52, 1.68, 27.74], [-1.68, 1.69, 27.67], [-1.68, 1.7, 24.66], [1.51, 1.69, 24.65], [1.59, 1.61, 21.61], [-1.62, 1.63, 21.49]], "relaxed_positions_A": [[-1.59, 4.79, 7.74], [-3.19, 3.19, 7.54], [-3.19, 3.19, 9.9], [-1.59, 4.79, 9.88], [1.6, 1.6, 12.15], [0.0, 0.0, 12.15], [-0.0, 0.0, 14.43], [1.59, 1.6, 14.37], [1.59, 1.6, 16.68], [-0.0, 0.01, 16.77], [-0.01, 0.01, 19.0], [1.59, 1.6, 19.01], [-1.59, 1.6, 7.74], [0.01, 3.19, 7.54], [0.0, 3.19, 9.9], [-1.59, 1.6, 9.88], [-1.6, 1.6, 12.15], [0.0, 3.19, 12.15], [-0.0, 3.19, 14.43], [-1.6, 1.6, 14.33], [1.59, 4.79, 16.58], [-0.0, 3.2, 16.77], [-0.01, 3.2, 19.0], [-1.6, 1.6, 18.71], [-1.63, 1.63, 30.76], [1.56, 1.64, 30.98], [1.57, 1.64, 27.86], [-1.63, 1.64, 27.79], [-1.62, 1.63, 24.74], [1.57, 1.63, 24.75], [1.58, 1.61, 21.68], [-1.61, 1.62, 21.54]], "largest_force_eV_per_A": 0.012}, "notes_on_the_results": {"warnings": ["GdSb has few states at its Fermi level, which its faces, strain or doping can therefore move, and it's calculated without spin–orbit coupling."]}, "run_times": ["structure search with the learned potential PET-MAD and D3 (32 atoms): 69 s on 16 vCPUs (Intel Xeon).", "r²SCAN+rVV10 relaxation of a slab in our DFT code, 2 runs (8 to 32 atoms): 21 to 148 s each on 16 vCPUs (AMD EPYC).", "r²SCAN+rVV10 single point of a slab in our DFT code, 2 runs (8 to 32 atoms): 24 to 762 s each on 16 vCPUs (AMD EPYC, Intel Xeon).", "r²SCAN+rVV10 relaxation of a slab in our DFT code (24 atoms): 34 s on 16 vCPUs (AMD EPYC).", "r²SCAN+rVV10 single point of a slab in our DFT code (24 atoms): 64 s on 16 vCPUs (AMD EPYC)."]}